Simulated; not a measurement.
{"formula": "Sr5P3F", "space_group": "P6_3/mcm", "property": "Seebeck coefficient against doping and temperature", "of": {"carriers": "electrons"}, "method": {"name": "Boltzmann equation at a constant relaxation time, on HSE06's bands with spin–orbit coupling", "program": "The DFT code and BoltzTraP2 26.3.1", "known_error": "In our only tests with gaps over 1 eV in r²SCAN, on three oxides and TiCoSb, whose gaps reach 2.2 eV, it fell short of all 14 measured coefficients, typically by a third. Our tests had bands that were fitted to HSE06's levels at fewer k-points."}, "notes": ["Each mass is that of one parabolic band with as many electrons and the same conductivity or Seebeck coefficient.", "The values without an axis are for grains of all orientations side by side.", "While one sign of carrier conducts, the coefficient depends on how the relaxation time changes with energy, and not on its length. The second set of values has scattering in proportion to the density of states, which in doped crystals missed measurements by more, nearly always falling short, and sometimes had the wrong sign.", "The highest power factor is sought among the dopings of 10¹⁷ to 10²¹ per cm³ that give the coefficient the carriers' own sign, and leave the Fermi level within 0.5 eV of the gap.", "Doping only moves the Fermi level in the static crystal's bands, which is crude at 10²¹ per cm³. Phonon drag and polarons are left out, and whether the crystal can be so doped or so heated isn't calculated.", "The remaining notes are on the crystal's structure and ground state.", "The gap in r²SCAN+rVV10 is typically 20 to 30% too narrow, by our tests."], "structure": {"cell": {"a": 8.726, "c": 6.895}, "sites": [["Sr", "4d", "1/3", "2/3", 0], ["Sr", "6g", 0.2471, 0, 0.25], ["P", "6g", 0.6078, 0, 0.25], ["F", "2b", 0, 0, 0]], "relaxed_in": "r²SCAN+rVV10", "starting_structure": "a guess, made by putting other elements into another crystal's structure, and relaxing or resizing it with learned potentials"}, "values": {"net_doping_per_cm3": [1e+18, 1e+19, 1e+20, 1e+21], "seebeck_coefficient_microvolt_per_K": {"300 K": [-598, -400, -208, -47], "600 K": [-670, -472, -275, -93], "900 K": [-712, -514, -316, -129]}, "seebeck_coefficient_with_scattering_by_density_of_states_microvolt_per_K": {"300 K": [-549, -353, -173, -49], "600 K": [-647, -449, -255, -78], "900 K": [-682, -489, -292, -99]}, "seebeck_coefficient_by_axis_microvolt_per_K": {"a": {"300 K": [-572, -375, -183, -62], "600 K": [-664, -466, -272, -120], "900 K": [-726, -528, -332, -159]}, "c": {"300 K": [-616, -418, -224, -41], "600 K": [-674, -475, -277, -79], "900 K": [-704, -506, -307, -110]}}, "conductivity_over_relaxation_time_1e18_per_ohm_m_s": {"300 K": [0.034, 0.34, 3.2, 23], "600 K": [0.028, 0.27, 2.7, 22], "900 K": [0.024, 0.24, 2.4, 20]}, "conductivity_over_relaxation_time_by_axis_1e18_per_ohm_m_s": {"a": {"300 K": [0.021, 0.21, 1.9, 10], "600 K": [0.015, 0.15, 1.4, 12], "900 K": [0.013, 0.13, 1.3, 12]}, "c": {"300 K": [0.06, 0.6, 5.9, 48], "600 K": [0.053, 0.53, 5.2, 43], "900 K": [0.046, 0.46, 4.5, 37]}}, "undoped_seebeck_coefficient_microvolt_per_K": {"900 K": 491}, "undoped_seebeck_coefficient_with_scattering_by_density_of_states_microvolt_per_K": {"900 K": 825}, "undoped_seebeck_coefficient_by_axis_microvolt_per_K": {"a": {"900 K": 518}, "c": {"900 K": 473}}, "undoped_conductivity_over_relaxation_time_1e18_per_ohm_m_s": {"900 K": 0.00071}, "undoped_conductivity_over_relaxation_time_by_axis_1e18_per_ohm_m_s": {"a": {"900 K": 0.00042}, "c": {"900 K": 0.0013}}, "undoped_carriers_of_each_sign_per_cm3": {"900 K": 6100000000000000.0}, "fermi_level_above_the_conduction_band_bottom_eV": {"300 K": [-0.12, -0.06, 0.01, 0.14], "600 K": [-0.29, -0.17, -0.05, 0.14], "900 K": [-0.48, -0.3, -0.12, 0.11]}, "conductivity_mass_in_electron_masses": {"300 K": [0.82, 0.83, 0.88, 1.2], "600 K": [1.0, 1.0, 1.1, 1.3], "900 K": [1.2, 1.2, 1.2, 1.4]}, "seebeck_mass_in_electron_masses": {"300 K": [2.2, 2.2, 2.2, 1.6], "600 K": [2.0, 2.0, 1.9, 1.7], "900 K": [1.8, 1.8, 1.8, 1.7]}, "highest_power_factor_over_relaxation_time_1e10_W_per_m_K2_s": {"300 K": 15, "600 K": 26, "900 K": 37}, "doping_at_that_power_factor_per_cm3": {"300 K": 2e+20, "600 K": 3e+20, "900 K": 6e+20}, "seebeck_coefficient_at_that_power_factor_microvolt_per_K": {"300 K": -169, "600 K": -176, "900 K": -173}, "gap_of_these_bands_eV": 1.51}, "ground_state": {"method": "r²SCAN+rVV10", "program": "dft", "energy_above_hull_meV_per_atom": 0, "magnetic_order": "none"}, "notes_on_the_results": {"notes": ["HSE06's levels were calculated at every k-point. A rough fit to them, from r²SCAN's bands, served only to choose the first of those k-points.", "The bands have a gap of 1.51 eV, against a gap of 1.20 eV in r²SCAN with spin–orbit coupling.", "Within 0.3 eV of their bottom, the conduction bands have minima at Γ (one valley), at a point near k = (0.25, 0.23, 0) (6 valleys, 0.01 eV higher), at Γ (one valley, 0.06 eV higher) and at K (2 valleys, 0.12 eV higher). Here k is in the reciprocal axes of the conventional cell. Valleys with a barrier of under 15 meV between them count as one. Where two bands cross, the interpolation can make the crossing look like a valley.", "The sums count the calculated bands' states within 1.2 eV of the band edges, with BoltzTraP2's limit on the Fermi function's argument (fd._FD_XMAX) set to 60. For the second set, our script finds the mean squared velocity at each energy in bins of 0.005 meV, on up to eight randomly shifted k-meshes.", "BoltzTraP2 interpolated the bands from 75 k-points that symmetry leaves distinct, and misses further points near the edges by about 3 meV. As a check, the sums were repeated with those further points in the interpolation, with other random shifts. That changes the given tables of Seebeck coefficients and conductivities by 2% or less, with a coefficient's size taken as at least 86 μV/K and at most 500.", "The undoped values hang on the gap, and the coefficient above all on the assumption that electrons and holes have the same relaxation time. At 900 K they hold only for a perfect crystal, since a real one's defects can outnumber so few carriers. At 300 and 600 K so few carriers cross the gap that they aren't given."]}, "run_times": {"this_property": ["r²SCAN single point, 2 runs (18 atoms): 11 s (36 k-points) and 28 s (150 k-points) on 4 vCPUs.", "r²SCAN single point with band energies (18 atoms, 36 k-points, bands at 40 k-points): 12 s on 16 vCPUs (AMD EPYC).", "r²SCAN single point with band energies, 2 runs (18 atoms, 36 k-points): 16 s (bands at 11 k-points) and 21 s (bands at 8 k-points) on 4 vCPUs.", "r²SCAN+SOC single point with band energies, 5 runs (18 atoms, 36 k-points): from 15 s (bands at 4 k-points) to 55 s (bands at 51 k-points) on 16 vCPUs (AMD EPYC), summing to 2.4 min.", "Gaussian-process model of a hybrid's correction to the bands, 4 runs: 1 to 2 s each on 4 vCPUs (AMD EPYC), summing to 5 s.", "HSE06+SOC single point with band energies, 4 runs (18 atoms, 12 k-points, light settings): from 1.7 min (bands at 9 k-points) to 2.5 min (bands at 12 k-points) on 32 vCPUs (AMD EPYC), summing to 8.2 min.", "HSE06+SOC single point with band energies, 3 runs (18 atoms, 12 k-points, light settings): from 4.8 min (bands at 12 k-points) to 15 min (bands at 48 k-points) on 32 vCPUs (Intel Xeon), summing to 35 min.", "BoltzTraP2, band interpolation and Boltzmann transport, 2 runs (18 atoms, 10 bands): 11 s (103 irreducible k-points) and 12 s (75 irreducible k-points) on 4 vCPUs (AMD EPYC).", "BoltzTraP2, band interpolation and search for valleys (18 atoms, 10 bands, 75 irreducible k-points): 3 s on 4 vCPUs (AMD EPYC).", "Together these used 24 vCPU-hours."]}}